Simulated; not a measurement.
{"formula": "Rb3LiPa2S6", "space_group": "C2/m", "property": "magnetic ground state among collinear orders", "method": {"name": "r²SCAN+rVV10", "program": "dft", "known_error": "On compounds of Ce, Yb and the actinides in our tests, it told rightly whether a magnet has a net moment or is an antiferromagnet in 29 of 41, and gave moments to 30 of 43 that have no magnetic order. Its competing phases and elements may have used any of our builds. Put on one zero, their energies agreed within 0.13 meV per atom in nine of ten, but about one magnetic run in fifty ended in another state."}, "notes": ["The moments are spins alone, and a site's is that within a sphere whose radius is about 0.4 of its atom's shortest bond.", "The values with spin–orbit coupling rest on a further run, with no atom moved and the spins started along c. All the others leave it out.", "Few compounds of Pa have been made, so a missing competing phase is likelier than usual.", "A partly filled 5f shell has several states in r²SCAN, and a calculation can end in one that is up to 0.1 eV per atom above the lowest, with another gap and another ranking of the magnetic orders.", "The moments on protactinium are the spins alone, without the orbital moment, which opposes the spin and is usually as large or larger. The real moments on protactinium, and their order, may be quite different, or they may vanish.", "The fillings of the 5f orbitals in these states weren't compared, so some of the difference between them may not be a coupling of the spins.", "r²SCAN puts the filled 5f levels of protactinium too high and the empty ones too low, so the real gap may be much wider than r²SCAN's.", "With spin–orbit coupling a gap in r²SCAN+rVV10 is usually too narrow, so it needn't be nearer the real one than the gap without."], "caution": "Some of these results are doubtful; see the notes after them.", "structure": {"cell": {"a": 7.109, "b": 12.33, "c": 7.926, "beta": 107.16}, "sites": [["Rb", "2a", 0, 0, 0], ["Rb", "4g", 0, 0.3417, 0], ["Li", "2d", 0, 0.5, 0.5], ["Pa", "4h", 0, 0.1672, 0.5], ["S", "4i", 0.2188, 0, 0.6909], ["S", "8j", 0.2393, 0.3258, 0.6967]], "relaxed_in": "r²SCAN+rVV10", "starting_structure": "a calculated one from the Alexandria database"}, "values": {"magnetic_order": "antiferromagnetic", "kind_of_order_is_decided_in_this_method": true, "net_moment_μB_per_formula_unit": 0.0, "site_moments_μB": {"Pa": [0.92, -0.92]}, "with_spin_orbit": {"sizes_of_spin_moments_μB": {"Pa": 0.84}}, "without_it_on_the_same_k_points": {"sizes_of_spin_moments_μB": {"Pa": 0.92}}, "list_of_orders": [{"order": "spins opposed in all of the Pa–Pa pairs at 4.00 Å, all at 4.16 Å and none at 7.96 Å", "energy_meV_per_magnetic_atom": -104}, {"order": "the ground state's order (spins opposed in all of the Pa–Pa pairs at 4.00 Å, all at 4.16 Å and all at 7.96 Å)", "energy_meV_per_magnetic_atom": -104}, {"order": "spins opposed in half of the Pa–Pa pairs at 4.00 Å, all at 4.16 Å and half at 7.96 Å", "energy_meV_per_magnetic_atom": -103}, {"order": "spins opposed in all of the Pa–Pa pairs at 4.00 Å, none at 4.16 Å and none at 7.96 Å", "energy_meV_per_magnetic_atom": -102}, {"order": "parallel spins", "energy_meV_per_magnetic_atom": 0}]}, "ground_state": {"method": "r²SCAN+rVV10", "program": "dft", "energy_above_hull_meV_per_atom": 15}, "notes_on_the_results": {"notes": ["By their coarse meshes of k-points, the list's energies can be several meV off.", "Spins are opposed in all of the Pa–Pa pairs at 4.10 Å and in all at 4.12 Å. The spins form alternating (010) layers, 2.0 to 4.1 Å apart.", "This is the lowest state found from 11 collinear starts. The list's distances and energies, per Pa, are from rougher runs with fewer k-points, on the structure relaxed from parallel spins. With the two compared states relaxed and with the full k-points, this state lies 132 meV per Pa below parallel spins. The order that is lowest in the list has no final run to set against this one, so the pattern of the opposed spins is in doubt. The list leaves out further states, from −102 up."]}}